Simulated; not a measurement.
{"formula": "Ni5Ag3", "space_group": "Cmmm", "property": "relaxed structure and formation energy", "method": {"name": "r²SCAN", "program": "dft", "known_error": "On magnetic metals in our tests, it missed measured formation enthalpies by 0.08 eV per atom and volumes by 2% on average. Its competing phases and elements may have used any of our builds. Put on one zero, their energies agreed within 0.13 meV per atom in nine of ten, but about one magnetic run in fifty ended in another state."}, "notes": ["The hull is built from a list of measured and predicted phases of these elements, in the same method. Most of those were relaxed by a learned potential and then loosely by DFT, which in a few left the potential's cell as it was.", "In our tests the cohesive energies of 22 transition metals missed by 0.4 eV per atom on average, and a compound carries its elements' errors in proportion.", "The states at the Fermi level are averaged over about 0.1 eV.", "A label such as Ni1 counts that element's sites, in the structure's order.", "The formation energy is relative to ferromagnetic fcc Ni and fcc Ag.", "Our list of phases has no other structure of this formula, so none was compared.", "r²SCAN can give a metal moments that are too large, or that the real one lacks, and can choose the wrong order."], "values": {"formation_energy_eV_per_atom": 0.317, "energy_above_hull_meV_per_atom": 317, "cohesive_energy_eV_per_atom": 3.67, "band_gap_eV": 0.0, "states_at_fermi_level_per_eV_per_atom": 0.82, "unenhanced_sommerfeld_coefficient_mJ_per_K2_per_mol_of_atoms": 1.93, "density_g_per_cm3": 9.86, "volume_Å3_per_atom": 12.99, "magnetic_order": "ferromagnetic", "kind_of_order_is_decided_in_this_method": true, "net_moment_μB_per_formula_unit": 2.81, "dimensions_of_bonding": 3, "is_polar": false, "nearest_neighbours_Å": {"Ni–Ni": 2.56, "Ni–Ag": 2.57}, "neighbours": {"Ni1": "8 Ni (4 at 2.56 and 4 at 2.66 Å) and 4 Ag at 2.61 Å [cuboctahedron]", "Ni2": "6 Ag (4 at 2.62 and 2 at 2.66 Å) and 6 Ni (4 at 2.64 and 2 at 2.66 Å) [cuboctahedron]", "Ni3": "6 Ni (2 at 2.56 and 4 at 2.64 Å) and 6 Ag (2 at 2.57, 2 at 2.68 and 2 at 2.75 Å) [cuboctahedron]", "Ag1": "8 Ni (4 at 2.66 and 4 at 2.68 Å) and 4 Ag at 2.68 Å [cuboctahedron]", "Ag2": "10 Ni at 2.57 to 2.75 Å and 2 Ag at 2.68 Å [cuboctahedron]"}, "lowest_mixture_of_other_formulas": [{"formula": "Ni", "share_of_atoms": 0.625}, {"formula": "Ag", "share_of_atoms": 0.375}], "energy_above_that_mixture_meV_per_atom": 317}, "structure": {"cell": {"a": 7.454, "b": 7.579, "c": 3.68}, "sites": [["Ni", "2a", 0, 0, 0], ["Ni", "4e", 0.25, 0.25, 0], ["Ni", "4h", 0.2392, 0, 0.5], ["Ag", "2b", 0.5, 0, 0], ["Ag", "4j", 0, 0.2435, 0.5]], "relaxed_in": "r²SCAN", "before_relaxation": {"source": "a guess, made by putting other elements into a known structure and scaling its cell", "space_group": "Cmmm", "cell": {"a": 7.061, "b": 7.67, "c": 3.807}, "sites": [["Ni", "2a", 0, 0, 0], ["Ni", "4e", 0.25, 0.25, 0], ["Ni", "4h", 0.2672, 0, 0.5], ["Ag", "2b", 0.5, 0, 0], ["Ag", "4j", 0, 0.2398, 0.5]]}}, "notes_on_the_results": {"notes": ["DFT reaches this structure both by itself and after a learned potential has taken the relaxation's first steps. No distortion of lower symmetry was looked for, except any that an order of spins or orbitals brings, so the crystal may be unstable against one."]}, "run_times": {"relaxation_and_ground_state": ["The learned potential PET-OMat, first guess at the structure, which DFT may not use (8 atoms): 9 s on 4 vCPUs (Intel Xeon).", "r²SCAN single point, 10 runs (8 atoms): from 9 s (300 k-points, light settings) to 46 s (300 k-points, spin-polarised, light settings) on 4 vCPUs (Intel Xeon), summing to 3.3 min.", "r²SCAN single point, 13 runs (spin-polarised): from 8 s (8 atoms, 900 k-points) to 61 s (16 atoms, 440 k-points) on 16 vCPUs, summing to 6.0 min.", "r²SCAN relaxation, 6 runs (spin-polarised): from 8 s (8 atoms, 350 k-points, 5 steps) to 77 s (16 atoms, 192 k-points, 7 steps) on 16 vCPUs, summing to 3.5 min.", "r²SCAN relaxation (8 atoms, 144 k-points, spin-polarised, 5 steps): 23 s on 4 vCPUs (Intel Xeon).", "r²SCAN single point, 3 runs (16 atoms, spin-polarised, light settings): from 4.3 min (150 k-points) to 17 min (192 k-points) on 16 vCPUs (Intel Xeon), summing to 36 min.", "r²SCAN single point with band energies (8 atoms, 900 k-points, bands at 347 k-points, spin-polarised): 35 s on 16 vCPUs (Intel Xeon).", "Together these used 12 vCPU-hours."]}}